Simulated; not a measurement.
{"material": "amorphous SiO₂/largely crystalline HfO₂ with an oxide layer of 50% Mg and 50% Sm", "family": "dipole layers between amorphous silica and largely crystalline hafnia", "design": {"dopant": "Mg", "codopant": "Sm", "share": 50}, "added_cations_1e14_per_cm2": {"Mg": 3.63, "Sm": 3.63}, "method": "Learned potentials made this structure. NEP89 quenched the two films, and PET-MAD relaxed them, and then, with every mass set to 25 u, melted the middle of the stack at 5000 K, held it at 3200 K for 4.5 ps, cooled it to 1400 K in 9 ps and then to 100 K, and relaxed it. r²SCAN in our DFT code at 500 eV (PAW, Γ point, dipole correction) then relaxed it for up to 12 steps, towards 0.12 eV/Å. Atoms tagged 0 stayed where the potentials put them, and those tagged 2 moved as one body. The undoped stacks' and crystalline oxides' values were calculated beforehand in our DFT code, with the same PAW files. A threshold shift is the vacuum step of a blank, which is the same stack with a layer of HfO₂, less this stack's. The learned potential is poor for open 4f shells, so it melted Y in place of Sm, and only the DFT relaxation tells the two apart. There Sm is trivalent, with its 4f electrons held in the core, so their levels are left out of the gap.", "check_against_measurements": "This method missed its check: for six elements, differences between mean shifts were 0.32 V off, where 0.25 was allowed and predicting no change gives 0.44. That supports a large change's direction, and not its size. The other quantities are unchecked. No measured shift was compared for Sm.", "limits": "There is no silicon channel, gate metal or fixed charge, and the layer was put at the interface by hand. The potentials have no explicit long-range electrostatics. PET-MAD's energies favour large dipoles more than r²SCAN's do, so it probably exaggerates differences between layers. The slab's free faces can set its gap. The melt's height is fixed by an assumed volume for each oxide, which the added thickness mostly repeats.", "note": "This is one small glass. Its step scatters from glass to glass by 0.6 to 1.2 V, depending on the layer, so only the mean of many is a prediction. A state's shares are as our DFT code divides it among the atoms, and another division would give other shares.", "caution": "Some of these results are doubtful; see the notes after them.", "zero_of_the_shifts": "The blank only adds HfO₂ to HfO₂, which should shift nothing, yet its vacuum step lies 0.26 ± 0.05 V from that of the stack with no layer, for an unknown cause. So the zero of these shifts is unsure by about that much, and those from the blank were mostly more negative than the measured ones.", "threshold_shift_of_all_cells_V": {"mean": -0.436, "standard_error": 0.072, "cells": 128, "mean_from_the_stack_with_no_layer": -0.172}, "r2SCAN": {"vacuum_step_hafnia_less_silica_eV": 0.174, "slab_gap_eV": 3.821, "highest_filled_state_shares": {"Si": 0.0, "O": 0.95, "Hf": 0.04, "Mg": 0.0, "Sm": 0.01}, "lowest_empty_state_shares": {"Si": 0.3, "O": 0.67, "Hf": 0.0, "Mg": 0.02, "Sm": 0.01}, "threshold_shift_V": -2.091, "largest_force_left_eV_per_angstrom": 0.117, "dopants": {"Mg": {"effective_coordination_number": 4.1, "oxygen_bond_angstrom": 2.008, "share_of_its_oxygens_on_Si": 0.71, "share_of_its_oxygens_on_Hf": 0.35}, "Sm": {"effective_coordination_number": 5.65, "oxygen_bond_angstrom": 2.339, "share_of_its_oxygens_on_Si": 0.5, "share_of_its_oxygens_on_Hf": 0.6}}, "Si_O_Si_bridges": 41, "oxygens_on_one_Si": 14, "O_O_bonds": 0}, "structure_from_the_learned_potentials": {"cell_angstrom": [10.5, 10.5, 29.0], "elements": "Si Si O O Si O Si O O O O O Si O O O Si O O O O Si O O Si O O O O O Si O O O O O O Si O O Si O O O Si O O O O O O Si O Si O O O Si O Si Si O Si Si Si Si Si O Si O Si O O O O Hf O Hf O O Hf O O Hf Hf Hf O Hf Hf O Hf O O O O O O O O Hf Hf O O O Hf Hf O Hf O O O O O Hf O O Hf Hf O O O Hf O O O O O Hf O O O Hf Hf O O O O Hf Hf Hf O O O O O Mg O O Sm Mg O Sm O O O O Sm Sm O Mg O Mg", "tags": "111011001010100101001111001110011000111011100111001000000111101000000110222122221111121121111222212122212212221121122211112111211122212211212121111111111111111111", "positions_angstrom": [[10.248, 8.121, 11.479], [9.859, 3.402, 11.822], [9.42, 7.706, 10.162], [8.092, 8.083, 7.939], [0.066, 2.384, 9.169], [1.18, 7.4, 11.428], [3.524, 4.917, 7.965], [3.116, 3.634, 7.02], [5.285, 10.011, 10.763], [4.098, 6.416, 5.473], [3.895, 3.676, 11.825], [0.769, 2.7, 6.044], [2.697, 9.668, 13.839], [2.774, 8.664, 6.443], [2.64, 6.227, 7.606], [7.448, 2.728, 9.843], [5.498, 5.743, 6.105], [0.433, 3.274, 10.504], [1.29, 6.825, 5.517], [4.812, 10.078, 6.037], [2.352, 6.137, 13.461], [4.409, 4.928, 10.938], [10.254, 9.766, 11.538], [6.984, 9.298, 12.905], [6.309, 0.128, 6.231], [5.06, 5.32, 7.612], [8.873, 9.111, 14.908], [3.81, 6.392, 11.306], [3.497, 4.493, 9.529], [6.863, 2.955, 7.674], [2.055, 2.389, 7.0], [5.093, 1.688, 9.336], [1.85, 8.819, 14.874], [10.346, 6.828, 7.858], [1.585, 2.335, 8.558], [8.13, 5.674, 8.952], [3.083, 1.029, 10.779], [9.361, 0.509, 11.042], [6.035, 1.239, 12.681], [6.619, 6.899, 6.049], [9.631, 5.063, 16.057], [9.485, 1.797, 12.045], [6.619, 10.49, 15.57], [3.594, 10.123, 8.472], [2.75, 7.057, 6.212], [8.656, 4.367, 11.278], [6.021, 4.915, 10.546], [1.965, 0.636, 13.528], [6.418, 1.572, 5.472], [9.166, 7.465, 5.617], [7.795, 0.146, 10.854], [3.431, 10.082, 6.866], [10.021, 4.987, 6.107], [7.791, 7.989, 6.332], [2.642, 0.963, 6.502], [6.151, 4.342, 5.498], [6.517, 0.387, 7.816], [2.608, 7.106, 12.265], [3.088, 8.639, 12.596], [4.203, 0.379, 9.852], [6.471, 10.452, 11.813], [9.66, 3.036, 8.027], [7.531, 4.426, 10.055], [9.029, 7.041, 8.778], [10.364, 6.546, 6.247], [6.956, 3.012, 6.041], [6.589, 1.735, 8.702], [8.534, 3.008, 5.645], [9.867, 3.431, 6.452], [0.146, 3.795, 13.13], [8.161, 8.324, 13.681], [7.341, 9.453, 5.779], [5.906, 7.327, 23.522], [8.299, 9.076, 21.515], [3.099, 0.326, 23.47], [3.857, 3.817, 16.257], [5.577, 2.077, 21.711], [9.716, 0.323, 22.0], [5.906, 0.327, 23.522], [3.049, 9.078, 21.513], [2.954, 9.3, 19.374], [1.582, 1.926, 17.841], [1.734, 3.788, 19.726], [2.995, 2.093, 19.426], [0.505, 3.624, 18.135], [7.05, 9.076, 23.099], [2.198, 4.699, 17.455], [8.129, 2.164, 19.339], [4.464, 7.327, 21.995], [5.528, 7.748, 16.114], [5.264, 7.491, 18.051], [7.203, 0.848, 18.054], [3.798, 7.311, 19.677], [5.577, 5.576, 21.71], [3.048, 2.078, 21.513], [0.657, 0.323, 23.526], [3.048, 5.58, 21.513], [4.276, 3.785, 19.945], [8.347, 3.827, 23.474], [8.247, 5.418, 19.229], [1.802, 5.574, 23.1], [5.906, 3.828, 23.524], [0.327, 9.075, 21.712], [7.121, 6.335, 17.773], [7.051, 5.576, 23.1], [1.802, 2.074, 23.1], [7.132, 7.204, 14.186], [7.051, 2.075, 23.101], [0.656, 3.824, 23.528], [3.097, 3.826, 23.468], [9.232, 7.254, 19.841], [4.534, 5.574, 17.778], [8.298, 2.078, 21.516], [6.569, 6.016, 15.725], [8.652, 1.704, 14.926], [3.098, 7.327, 23.471], [9.714, 7.324, 22.0], [4.465, 3.827, 21.996], [5.111, 4.906, 15.187], [9.567, 3.795, 19.822], [7.094, 3.8, 19.125], [3.186, 5.255, 19.252], [0.326, 5.574, 21.714], [2.526, 3.27, 14.814], [1.365, 8.99, 18.119], [9.221, 9.345, 17.662], [0.326, 2.075, 21.715], [8.462, 0.292, 16.299], [9.649, 5.252, 17.715], [1.724, 0.405, 19.795], [0.658, 7.324, 23.525], [1.803, 9.073, 23.099], [9.714, 3.824, 22.001], [9.382, 0.278, 19.872], [8.347, 7.327, 23.475], [8.348, 0.325, 23.473], [4.155, 10.201, 14.345], [8.334, 8.966, 19.416], [4.466, 0.328, 21.997], [0.368, 0.312, 18.284], [5.577, 9.077, 21.709], [6.499, 8.519, 19.213], [8.298, 5.578, 21.515], [5.036, 2.249, 15.303], [9.521, 2.012, 17.892], [2.648, 2.862, 10.444], [8.157, 4.817, 15.524], [0.135, 0.276, 16.168], [5.183, 0.639, 17.133], [1.281, 4.924, 14.371], [4.166, 9.255, 17.785], [0.298, 8.379, 16.111], [10.469, 6.267, 15.396], [9.951, 0.97, 9.587], [9.302, 7.703, 12.726], [4.256, 0.422, 19.817], [3.85, 1.924, 13.444], [0.389, 1.902, 14.661], [0.11, 3.756, 15.945], [5.666, 9.007, 14.64], [4.132, 2.429, 17.741], [6.752, 1.718, 14.452]]}, "structure_after_r2SCAN": {"cell_angstrom": [10.5, 10.5, 29.0], "elements": "Si Si O O Si O Si O O O O O Si O O O Si O O O O Si O O Si O O O O O Si O O O O O O Si O O Si O O O Si O O O O O O Si O Si O O O Si O Si Si O Si Si Si Si Si O Si O Si O O O O Hf O Hf O O Hf O O Hf Hf Hf O Hf Hf O Hf O O O O O O O O Hf Hf O O O Hf Hf O Hf O O O O O Hf O O Hf Hf O O O Hf O O O O O Hf O O O Hf Hf O O O O Hf Hf Hf O O O O O Mg O O Sm Mg O Sm O O O O Sm Sm O Mg O Mg", "tags": "111011001010100101001111001110011000111011100111001000000111101000000110222122221111121121111222212122212212221121122211112111211122212211212121111111111111111111", "positions_angstrom": [[10.223, 8.097, 11.512], [9.778, 3.342, 11.786], [9.501, 7.695, 10.13], [8.092, 8.083, 7.939], [0.052, 2.339, 9.154], [1.23, 7.548, 11.523], [3.524, 4.917, 7.965], [3.116, 3.634, 7.02], [5.209, 9.895, 10.649], [4.098, 6.416, 5.473], [3.871, 3.638, 11.775], [0.769, 2.7, 6.044], [2.569, 9.458, 13.909], [2.774, 8.664, 6.443], [2.64, 6.227, 7.606], [7.447, 2.732, 9.829], [5.498, 5.743, 6.105], [0.382, 3.22, 10.49], [1.29, 6.825, 5.517], [4.812, 10.078, 6.037], [2.258, 5.926, 13.372], [4.396, 4.898, 10.925], [10.079, 9.737, 11.579], [6.937, 9.126, 12.659], [6.309, 0.128, 6.231], [5.06, 5.32, 7.612], [8.623, 8.809, 14.81], [3.79, 6.352, 11.29], [3.476, 4.482, 9.511], [6.863, 2.955, 7.674], [2.055, 2.389, 7.0], [5.092, 1.677, 9.337], [1.544, 8.55, 14.689], [10.346, 6.828, 7.858], [1.585, 2.335, 8.558], [8.13, 5.674, 8.952], [3.064, 1.036, 10.76], [9.252, 0.464, 10.958], [5.917, 1.05, 12.59], [6.619, 6.899, 6.049], [9.36, 4.693, 15.865], [9.342, 1.751, 11.951], [6.402, 10.193, 15.331], [3.594, 10.123, 8.472], [2.75, 7.057, 6.212], [8.629, 4.372, 11.26], [6.002, 4.901, 10.514], [1.881, 0.36, 13.388], [6.418, 1.572, 5.472], [9.166, 7.465, 5.617], [7.686, 0.141, 10.67], [3.431, 10.082, 6.866], [10.021, 4.987, 6.107], [7.791, 7.989, 6.332], [2.642, 0.963, 6.502], [6.151, 4.342, 5.498], [6.517, 0.387, 7.816], [2.618, 7.007, 12.313], [3.314, 8.422, 12.807], [4.179, 0.374, 9.832], [6.406, 10.325, 11.678], [9.66, 3.036, 8.027], [7.517, 4.427, 10.041], [9.029, 7.041, 8.778], [10.364, 6.546, 6.247], [6.956, 3.012, 6.041], [6.589, 1.735, 8.702], [8.534, 3.008, 5.645], [9.867, 3.431, 6.452], [0.063, 3.655, 13.096], [7.976, 8.106, 13.516], [7.341, 9.453, 5.779], [5.467, 6.924, 23.367], [7.859, 8.673, 21.36], [2.659, -0.076, 23.314], [3.662, 3.555, 16.22], [5.138, 1.674, 21.556], [9.276, -0.08, 21.845], [5.466, -0.075, 23.367], [2.609, 8.675, 21.357], [2.571, 8.885, 19.25], [1.187, 1.547, 17.723], [1.334, 3.401, 19.602], [2.622, 1.7, 19.264], [0.123, 3.244, 18.009], [6.61, 8.673, 22.944], [1.827, 4.35, 17.351], [7.716, 1.77, 19.181], [4.025, 6.924, 21.84], [5.268, 7.466, 15.939], [4.872, 7.092, 17.85], [6.839, 0.422, 17.92], [3.438, 6.91, 19.559], [5.138, 5.173, 21.555], [2.609, 1.675, 21.358], [0.217, -0.079, 23.37], [2.609, 5.177, 21.358], [3.872, 3.39, 19.784], [7.907, 3.425, 23.319], [7.859, 5.025, 19.032], [1.362, 5.171, 22.945], [5.466, 3.425, 23.369], [-0.113, 8.673, 21.557], [6.752, 5.927, 17.535], [6.612, 5.173, 22.945], [1.362, 1.672, 22.945], [6.862, 7.017, 13.916], [6.611, 1.673, 22.945], [0.217, 3.422, 23.373], [2.657, 3.424, 23.313], [8.795, 6.862, 19.669], [4.141, 5.177, 17.651], [7.858, 1.675, 21.361], [6.347, 5.769, 15.478], [8.445, 1.381, 14.811], [2.658, 6.924, 23.316], [9.274, 6.922, 21.845], [4.026, 3.425, 21.841], [4.868, 4.675, 15.049], [9.154, 3.418, 19.648], [6.703, 3.41, 18.919], [2.772, 4.875, 19.148], [-0.114, 5.172, 21.558], [2.345, 3.065, 14.748], [0.949, 8.576, 18.074], [8.846, 8.968, 17.532], [-0.114, 1.672, 21.56], [8.172, -0.027, 16.2], [9.27, 4.889, 17.521], [1.346, 0.021, 19.674], [0.218, 6.922, 23.37], [1.363, 8.671, 22.944], [9.274, 3.422, 21.846], [8.969, -0.106, 19.734], [7.908, 6.924, 23.32], [7.908, -0.078, 23.318], [3.899, 10.01, 14.663], [7.91, 8.585, 19.261], [4.026, -0.075, 21.842], [-0.014, -0.074, 18.211], [5.137, 8.675, 21.554], [6.084, 8.114, 19.021], [7.858, 5.176, 21.36], [4.89, 2.069, 15.226], [9.126, 1.609, 17.738], [2.611, 2.868, 10.41], [7.914, 4.54, 15.219], [-0.149, -0.106, 16.098], [4.771, 0.185, 16.876], [1.185, 4.712, 14.315], [3.699, 8.762, 17.614], [0.011, 7.985, 16.035], [10.264, 5.862, 15.23], [9.944, 0.908, 9.534], [9.222, 7.531, 12.647], [3.859, 0.012, 19.648], [3.695, 1.804, 13.334], [0.188, 1.549, 14.584], [-0.193, 3.374, 15.857], [5.396, 8.698, 14.422], [3.74, 2.037, 17.571], [6.579, 1.518, 14.383]]}, "notes_on_the_results": {"known_limit": "Where our DFT code holds a lanthanide's 4f shell in the core, it uses pslibrary's PAW files with an added f projector. That projector was set by agreement with VASP, so a repeat in VASP isn't wholly independent. "}, "run_times": ["melt and quench of 2 cells with the learned potential PET-MAD, 64 runs (162 atoms): 2,073 to 5,385 s each on 4 vCPUs (AMD EPYC, Intel Xeon).", "r²SCAN relaxation in our DFT code, 128 runs (162 atoms): 126 to 837 s each on 16 vCPUs (AMD EPYC, Intel Xeon).", "HSE06 single point in our DFT code, 4 runs (162 atoms): 454 to 574 s each on 16 vCPUs (AMD EPYC)."]}